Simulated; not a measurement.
{"step": "AlH2(N(CH3)3)* → AlH(N(CH3)3)* + H*", "face": "θ-CuAl₂(101)", "about": "Part of a network of reactions for the thermal atomic layer deposition of CuAl2 on itself. The slab was cut from the crystal at rev-vdW-DF2's lattice (a = 6.044, c = 4.870 Å), and is 6.3 Å thick, with its lowest 42% of atoms held and Al and Cu outermost. In rev-vdW-DF2 its surface energy is 20% above that of the lowest face that was tried, (001), at chemical potentials midway between those of the film's equilibria with its two neighbouring solids. In rev-vdW-DF2's tests of this slab with Cl, CO and an adatom, a finer k-mesh than the energies' moved an energy of adsorption by up to 0.03 eV (2.5%), a wider cell (where the site was the same) by 0.01 eV (1.1%), and more held layers by 0.11 eV (10.4%), where the percentages are of those energies' mean size. By rev-vdW-DF2's static energies this ending would take up more Al even at the film's Al-poor limit, so a lone fragment here binds to a face that would probably be partly covered. The film is taken to be this form of the crystal, though it may grow in another, or be amorphous.", "method": "Plane-wave PAW DFT in our DFT code. rev-vdW-DF2 made the structures and vibrations, from starts that learned potentials proposed, and r²SCAN+rVV10, optB88-vdW and RPBE are single points on those structures. optB88-vdW is close kin to rev-vdW-DF2, so their agreement shows little, and RPBE has no dispersion, so it binds large fragments too weakly. A star marks what is adsorbed. Each fragment is alone in its cell on a clean face, where a film that grows is crowded and rough. Energies are electronic, with no zero-point energy unless they say so. The slab is Al48Cu24, with its lowest 30 atoms held, in a cell of 1.41 nm² by 25 Å, with a dipole correction. Its k-mesh is 2×2 shifted for structures and 3×3 shifted for energies, which are extrapolated from a Gaussian smearing of 0.2 eV. Each energy had a search for lower electronic states. rev-vdW-DF2's also tested for a magnet, and the other methods have spin only where it found one. Wavenumbers are with the slab held still, so by the reduced mass the stretch of a bond to one of its atoms is too low, by up to about half where that atom is much the lighter. Reactants and products are each at their lowest found, and apart, from runs that aren't among those timed here. Atoms count as bonded within 1.22 times the sum of their covalent radii plus 0.1 Å, and hollows of different stacking aren't told apart.", "search": "The learned potential PET-MAD began 18 scans and 40 guesses with the bonds half made, and refined the lowest, which it also tried at 24 other places. Another learned potential climbed from 32 copies of the lowest tops. DFT tried 3 of the lowest paths, and a lower one may exist. Moves between sites and conformers are taken to be faster than the step. One calculator jumped between all these structures, which is the likely cause of any warning on its trajectory's energy.", "known_errors": ["Against 15 barriers of small molecules on Ru, Rh, Ir and NiAl, derived from measurements (three are those of functionals that match molecular beams, one of them RPBE), the mean absolute error was 0.41 eV (46% of the mean size) in rev-vdW-DF2, 0.50 (55%) in r²SCAN+rVV10, 0.35 (39%) in optB88-vdW and 0.16 (18%) in RPBE. On average rev-vdW-DF2 put the 7 from the gas 0.56 eV (77%) too low, the 5 splittings on the surface 0.29 eV (31%) too low and the 3 recombinations 0.28 eV (22%) too high. In rev-vdW-DF2, 29 differences between them of over 0.2 eV (0.87 on average) were 58% off, and 86% had the right sign. So rev-vdW-DF2 missed our pass mark (0.2 eV and 25%, with differences under 50% off and 85% right in sign). RPBE met it. Trends between faces are barely tested. No measured case had a halogen, a precursor or a large ligand, or was on Mo or a silicide.", "In all 26 whole reactions that were checked against tabulated enthalpies (of metal halides, carbonyls and RuO₄), all four methods put the way from the gaseous precursor to the film too far uphill, by a mean 1.6 to 1.9 eV a molecule (47% to 57% of the mean size). Their spread doesn't show this error, and how it's shared among the steps is unknown.", "A random 162 steps were searched again on PET-MAD alone, about three times as hard and from another seed. In rev-vdW-DF2 its top was over 0.1 eV lower (about 14% of a typical barrier) in 24, and that much higher in 11. Only 10 of the lower ones were converged saddles that lead to the products, and those were at most 0.5 eV lower.", "As a test of the program alone, VASP made r²SCAN+rVV10 single points on the same structures for 1099 steps of smaller fragments without spin. Its barriers differed from our DFT code's by a mean 0.004 eV (0.6% of their mean size), and by at most 0.03."], "outcome": "The top is a saddle that was converged on DFT's forces, with a negative curvature along its mode. DFT relaxations from its two sides gave the structures before and after it. Those could stop at 0.05 eV/Å, so either may be a shelf and no true minimum.", "top_above_the_reactants_eV": {"rev-vdW-DF2": 0.18, "r²SCAN+rVV10": 0.09, "optB88-vdW": 0.21, "RPBE": 0.22, "range": "0.13 eV, 74% of their mean size (0.12 eV without RPBE)"}, "reaction_energy_eV": {"rev-vdW-DF2": -0.2, "r²SCAN+rVV10": -0.39, "optB88-vdW": -0.15, "RPBE": -0.21, "range": "0.24 eV, 101% of their mean size (0.24 eV without RPBE)", "signs": "agree"}, "rates": {"about": "By transition-state theory, at kT/h over the highest in free energy of the top and the two sides, with no tunnelling, diffusion or count of equivalent paths. Where two fragments meet, a constant is per site, and is to be multiplied by both coverages. The adsorbate's atoms vibrate harmonically on a rigid slab, with imaginary modes and those under 50 cm⁻¹ raised to that, which understates the entropy of what is loosely bound.", "°C": [200, 300, 400], "forward": {"rev-vdW-DF2_zero_point_change_to_the_top_eV": -0.05, "rev-vdW-DF2_prefactor_over_the_top_at_300_°C_per_s": "8.0e+12", "log10_rate_constant_per_s": {"rev-vdW-DF2": [11.5, 11.8, 12.0], "r²SCAN+rVV10": [12.4, 12.6, 12.7], "optB88-vdW": [11.2, 11.5, 11.8], "RPBE": [11.1, 11.4, 11.7], "range": [1.3, 1.2, 1.0], "range_without_RPBE": [1.2, 1.1, 0.9]}}, "backward": {"rev-vdW-DF2_zero_point_change_to_the_top_eV": -0.04, "rev-vdW-DF2_prefactor_over_the_top_at_300_°C_per_s": "9.1e+12", "log10_rate_constant_per_s": {"rev-vdW-DF2": [9.3, 10.0, 10.5], "r²SCAN+rVV10": [8.3, 9.1, 9.7], "optB88-vdW": [9.6, 10.2, 10.7], "RPBE": [8.8, 9.6, 10.1], "range": [1.3, 1.1, 1.0], "range_without_RPBE": [1.3, 1.1, 1.0]}}}, "in_rev-vdW-DF2": {"apart": {"AlH2(N(CH3)3)*": "Al to 4 Al and 1 Cu; H to 1 Al (×2)", "AlH(N(CH3)3)*": "Al to 4 Al and 1 Cu; H to 1 Al", "H*": "H to 1 Al and 1 Cu"}, "along_the_path": {"before": {"eV_against_the_top_on_the_structures_mesh": -0.17, "parting_Al1–H15_Å": 1.74, "bonded": "Al to 4 Al and 1 Cu; H to 1 Al (×2)"}, "top": {"eV_against_the_top_on_the_structures_mesh": 0.0, "parting_Al1–H15_Å": 2.01, "bonded": "Al to 4 Al and 1 Cu; H to 1 Al (×2)"}, "after": {"eV_against_the_top_on_the_structures_mesh": -0.11, "parting_Al1–H15_Å": 2.8, "bonded": "Al to 3 Al and 1 Cu; H to 1 Al and 1 Cu; H to 1 Al"}}, "at_the_top": {"bonds_to_the_slab_Å": {"Al1–Cu(s)": [2.56], "Al1–Al(s)": [2.68, 2.69, 2.85, 3.11], "H15–Al(s)": [1.77], "H16–Al(s)": [1.81]}, "own_bonds_Å": {"Al1–N6": 2.1, "C2–N6": 1.49, "N6–C7": 1.49, "N6–C11": 1.48, "Al1–H15": 2.01, "Al1–H16": 1.7}, "bader_charge_e": -0.3, "bader_charges_e": {"Al1": 1.33, "C2": 0.28, "N6": -1.13, "C7": 0.29, "C11": 0.28}, "work_function_eV": {"clean": 4.6, "with_it": 3.31}, "d_band_centre_of_the_bonded_atoms_when_clean_eV": -3.3, "largest_move_of_a_slab_atom_Å": 0.42, "wavenumbers_cm-1": "427i 28 51 59 114 147 177 242 245 264 291 299 316 410 413 484 551 716 794 963 980 984 1034 1079 1081 1210 1225 1227 1255 1389 1391 1403 1423 1429 1431 1432 1451 1452 1461 2922 2925 2929 3005 3008 3014 3032 3037 3047", "structure_Å": "Al1 0.00 0.00 0.94; C2 0.88 -0.80 3.56; H3 1.89 -0.67 3.13; H4 0.49 -1.78 3.27; H5 0.93 -0.72 4.65; N6 -0.01 0.26 3.02; C7 -1.39 0.07 3.55; H8 -1.37 0.11 4.65; H9 -1.78 -0.90 3.22; H10 -2.04 0.86 3.15; C11 0.49 1.59 3.42; H12 -0.15 2.37 2.98; H13 1.52 1.72 3.04; H14 0.49 1.68 4.52; H15 -1.95 0.48 0.78; H16 -0.75 -1.51 1.14; Al(s) 0.30 -0.18 -1.89; Al(s) -1.61 1.39 -0.70; Cu(s) 2.28 -0.28 -0.20; Al(s) 1.29 2.10 -0.13; Al(s) -1.98 -2.21 0.00"}}, "run_times": ["a search for a fragment's poses with the learned potential PET-MAD (88 atoms): 803 s on 16 vCPUs (AMD EPYC).", "a search for a step's saddles with the learned potential PET-MAD (88 atoms): 508 s on 16 vCPUs (AMD EPYC).", "rev-vdW-DF2 search for a saddle and its ends in our DFT code, with the learned potential PET-MAD choosing the steps, 2 runs (88 atoms): 533 to 1,063 s each on 16 vCPUs (AMD EPYC, Intel Xeon).", "rev-vdW-DF2 relaxation of a slab in our DFT code (72 atoms): 53 s on 16 vCPUs (Intel Xeon).", "rev-vdW-DF2 single point on a slab in our DFT code, with a search for lower electronic states, 3 runs (72 to 88 atoms): 18 to 295 s each on 16 vCPUs (AMD EPYC, Intel Xeon).", "r²SCAN+rVV10 single point on a slab in our DFT code, with a search for lower electronic states, 2 runs (72 to 88 atoms): 240 to 322 s each on 16 vCPUs (Intel Xeon).", "optB88-vdW single point on a slab in our DFT code, with a search for lower electronic states, 2 runs (72 to 88 atoms): 32 to 70 s each on 16 vCPUs (AMD EPYC, Intel Xeon).", "RPBE single point on a slab in our DFT code, with a search for lower electronic states, 2 runs (72 to 88 atoms): 27 to 94 s each on 16 vCPUs (AMD EPYC, Intel Xeon).", "searches for saddles and their ends with a learned potential, and not DFT (88 atoms): 27 s on one shared H100.", "rev-vdW-DF2 force constants of an adsorbate by finite differences in our DFT code, 3 runs (88 atoms): 432 to 1,030 s each on 16 vCPUs (AMD EPYC, Intel Xeon)."]}